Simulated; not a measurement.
{"formula": "K3V3O8", "space_group": "P-3m1", "property": "Bader charges", "method": {"name": "r²SCAN+U (U = 1 eV on V), with Bader's analysis of the density", "program": "our DFT code", "known_error": "In our tests on over 100 crystals, our DFT code's and VASP's mean charges of an element differed by 0.01 e in the median, and by about 0.3 e at most, in perchlorates, where our DFT code's match a calculation with all the electrons."}, "notes": ["Sites are numbered by element in the order of the structure's list, and are given only where an element's atoms differ by 0.05 e or more.", "A Bader charge is not an oxidation state: in a salt it's usually smaller, and in an alloy it also counts how the atoms share the space.", "Our own script averages the atoms' charges, and gives any maximum of the density on a bond between two like atoms of a non-metal or metalloid to those atoms.", "The remaining notes are on the crystal's structure and ground state.", "The measured crystal that matches it was made under high pressure, and may be only metastable at normal pressure.", "In our tests on oxides, the gap in r²SCAN with a U missed measured ones by 0.5 eV on average, and was about as often too wide as too narrow.", "r²SCAN+U can choose the wrong magnetic order, or give one to a crystal that really has none."], "values": {"mean_charges_e": {"K": 0.86, "V": 2.18, "O": -1.14}, "charges_of_unlike_sites_e": {"V1": 2.05, "V2": 2.24, "O1": -1.02, "O2": -1.18}, "mean_basin_volumes_Å3": {"K": 18.2, "V": 7.6, "O": 15.7}}, "structure": {"cell": {"a": 5.641, "c": 7.375}, "sites": [["K", "1a", 0, 0, 0], ["K", "2d", "1/3", "2/3", 0.3152], ["V", "1b", 0, 0, 0.5], ["V", "2d", "1/3", "2/3", 0.743], ["O", "2d", "1/3", "2/3", 0.9662], ["O", "6i", 0.1667, 0.8333, 0.6608]], "relaxed_in": "r²SCAN+U (U = 1 eV on V)", "starting_structure": "a measured one from the Crystallography Open Database"}, "ground_state": {"method": "r²SCAN+U", "program": "our DFT code", "energy_above_hull_meV_per_atom": 0, "magnetic_order": "antiferromagnetic"}, "run_times": {"this_property": ["Our DFT code, r²SCAN+U single point with Bader charges (28 atoms, 144 k-points, spin-polarised): 40 s on 16 vCPUs (AMD EPYC)."]}}